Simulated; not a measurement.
{"formula": "Re", "space_group": "P6_3/mmc", "property": "the elastic constants, and the bulk, shear and Young's moduli, in a hybrid", "method": {"name": "small strains in a hybrid, starting from the crystal as relaxed in PBE0", "program": "dft", "run_in": "PBE0", "as_run": ["The DFT code strained the relaxed crystal in PBE0. Its stresses are corrected for a coarse k-mesh by runs of r²SCAN. r²SCAN has next to no gap there, so that correction is rough. With unscreened exchange a metal's shear constants may be further off."], "in_general": "The crystal is strained slightly along each independent direction, in the hybrid that relaxed it and its own magnetic order. Each cell's atoms are relaxed on a coarse k-mesh, and r²SCAN's change of stress on a fine one corrects for that, except in a magnetic or correlated insulator, or where a strain nearly closes r²SCAN's gap. The moduli are Hill's means at 0 K. The DFT code relaxes the crystal and each strained cell's atoms, and gives the stresses. Our own scripts combine them and fit the constants."}, "caution": "Some of these results are doubtful; see the notes after them.", "structure": {"cell": {"a": 2.75, "c": 4.445}, "sites": [["Re", "2c", "1/3", "2/3", 0.25]], "relaxed_in": "PBE0", "starting_structure": "a measured one from the Crystallography Open Database"}, "values": {"bulk_modulus_in_GPa": 410, "shear_modulus_in_GPa": 200, "Young's_modulus_in_GPa": 516}, "notes_on_the_results": {"notes": ["The DFT code strained the relaxed crystal in PBE0. Its stresses are corrected for a coarse k-mesh by runs of r²SCAN. r²SCAN has next to no gap there, so that correction is rough. With unscreened exchange a metal's shear constants may be further off.", "Elastic constants in GPa (atoms relaxed under strains of about 2%, x along a and y in the plane of a and b): C₁₁ = 747, C₁₂ = 277, C₁₃ = 214, C₃₃ = 781, C₄₄ = 142.", "A polycrystal, by Hill's mean: bulk modulus 410 GPa, shear modulus 200 GPa, Young's modulus 516 GPa, Poisson's ratio 0.29.", "With 2,560 k-points on the coarse mesh in place of 1,764, the bulk and shear moduli are 408 and 203 GPa, and single strains' stiffnesses move by up to 3%.", "Held at the hybrid's lattice and not its own, and with its atoms relaxed, r²SCAN gives a bulk modulus of 406 GPa and a shear modulus of 186 GPa."], "on_the_method": {"caveats": ["With 2,560 k-points on the coarse mesh in place of 1,764, the bulk and shear moduli are 408 and 203 GPa, and single strains' stiffnesses move by up to 3%."]}}, "run_times": {"this_calculation": ["r²SCAN relaxation in a fixed cell for the elastic constants, 5 runs (2 atoms, 16,200 k-points): from 3 s (1 step) to 3.2 min (12 steps) on 16 vCPUs, summing to 5.7 min.", "PBE0 relaxation in a fixed cell for the elastic constants, 4 runs (2 atoms, 1,764 k-points): from 22 s (1 step) to 5.8 min (6 steps) on 16 vCPUs, summing to 13 min.", "r²SCAN single point for the elastic constants, 10 runs (2 atoms): from 2 s (2,560 k-points) to 12 s (16,200 k-points) on 4 vCPUs, summing to 60 s.", "r²SCAN single point for the elastic constants, 2 runs (2 atoms, 16,200 k-points): 8 to 17 s each on 16 vCPUs (AMD EPYC).", "PBE0 single point for the elastic constants, 4 runs (2 atoms, 2,560 k-points): 44 s to 2.0 min each on 16 vCPUs (AMD EPYC), summing to 5.4 min.", "Together these used 6.5 vCPU-hours."]}}